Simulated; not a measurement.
{"formula": "Na3BO3", "space_group": "P2_1/c", "property": "effective masses", "method": {"name": "r²SCAN without spin–orbit coupling or phonons, as the bare bands' conductivity masses, averaged over each edge's carriers at 300 K", "program": "The DFT code and BoltzTraP2 26.3.1", "known_error": "We have no test on bands as narrow as its holes', whose masses depend strongly on the functional, and whose real carriers often hop as small polarons, while in our tests the electrons' masses of 12 semiconductors were 8% off HSE06's."}, "notes": ["A carrier's mass is the harmonic mean over directions.", "The distance to the next band is the least at one k-point, among the states within 0.1 eV of the edge.", "Coordinates of k are in the reciprocal axes of the conventional cell.", "The remaining notes are on the crystal's structure and ground state.", "The gap in r²SCAN is typically 20 to 30% too narrow, by our tests."], "values": {"electron_mass_mₑ": 0.52, "electron_masses_by_direction_mₑ": {"along b": 0.5, "at 25° from [101]": 0.51, "at 8° from [10−1]": 0.55}, "electron_density_of_states_mass_mₑ": 0.52, "effective_density_of_conduction_states_at_300_K_per_cm3": 9.3e+18, "conduction_bottom_at": "Γ", "distance_to_the_next_conduction_band_eV": 2.25, "hole_mass_mₑ": 10, "hole_masses_by_direction_mₑ": {"normal to the bc plane": 5.0, "along c": 23, "along b": 24}, "hole_density_of_states_mass_mₑ": 12, "effective_density_of_valence_states_at_300_K_per_cm3": 1.1e+21, "valence_top_at": "zone-boundary point k = (0.5, 0, 0)", "distance_to_the_next_valence_band_eV": 0.0}, "structure": {"cell": {"a": 5.661, "b": 7.408, "c": 9.535, "beta": 123.45}, "sites": [["Na", "4e", 0.0471, 0.1503, 0.4292], ["Na", "4e", 0.2073, 0.5266, 0.4543], ["Na", "4e", 0.4019, 0.2197, 0.2763], ["B", "4e", 0.2795, 0.6608, 0.8461], ["O", "4e", 0.0589, 0.6484, 0.8702], ["O", "4e", 0.2521, 0.5828, 0.7058], ["O", "4e", 0.4853, 0.2331, 0.0473]], "relaxed_in": "r²SCAN", "starting_structure": "a measured one from the Crystallography Open Database"}, "ground_state": {"method": "r²SCAN", "program": "dft", "energy_above_hull_meV_per_atom": 0, "magnetic_order": "none"}, "run_times": {"this_property": ["r²SCAN single point with band energies, 5 runs (28 atoms, 36 k-points): from 13 s (bands at 52 k-points) to 22 s (bands at 286 k-points) on 16 vCPUs (AMD EPYC), summing to 90 s.", "BoltzTraP2, band interpolation and Boltzmann transport (28 atoms, 5 bands, 525 irreducible k-points): 6 s on 4 vCPUs (Intel Xeon).", "Together these used 24 vCPU-minutes."]}}